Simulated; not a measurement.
{"formula": "Co5Zn", "space_group": "P-62m", "property": "plasma frequency and Fermi velocity", "method": {"name": "r²SCAN", "program": "The DFT code and BoltzTraP2 26.3.1", "known_error": "In our tests on 28 metals, its plasma frequencies missed the measured ones by 13% in the median and were mostly too high, most of all in the magnets Fe and FeSn, at 1.7 and 2.6 times the measured."}, "notes": ["BoltzTraP2 interpolated the bands from 576 irreducible k-points. The sums over the Fermi surface are at 300 K, without spin–orbit coupling. The plasma frequency is Drude's, unscreened. All electrons are taken to have one mean free path λ, which isn't calculated. Correlations that make electrons heavier are left out.", "These are the figures of the magnetic order that is given, and can change much with that order.", "The remaining notes are on the crystal's structure and ground state.", "r²SCAN puts the magnetic metals Cr, Fe and Co too low in energy beside many of their compounds, so one that has been made can seem unstable, most of all where that element is among its competing phases.", "r²SCAN can give a metal moments that are too large, or that the real one lacks, and can choose the wrong order."], "values": {"plasma_frequency_eV": 6.17, "rms_fermi_velocity_1e5_m_per_s": 5.15, "resistivity_times_mean_free_path_1e-16_ohm_m2": 9.23, "lowest_plasma_frequency_eV": 6.02, "highest_plasma_frequency_eV": 6.24, "resistivity_times_mean_free_path_along_best_axis_1e-16_ohm_m2": 8.54, "resistivity_times_mean_free_path_along_worst_axis_1e-16_ohm_m2": 9.61, "spin_polarisation_of_current_percent": 79}, "structure": {"cell": {"a": 4.32, "c": 4.091}, "sites": [["Co", "2c", "1/3", "2/3", 0], ["Co", "3g", 0.3375, 0, 0.5], ["Zn", "1a", 0, 0, 0]], "relaxed_in": "r²SCAN", "starting_structure": "a calculated one from the Alexandria database"}, "ground_state": {"method": "r²SCAN", "program": "dft", "energy_above_hull_meV_per_atom": 63, "magnetic_order": "ferromagnetic"}, "notes_on_the_results": {"notes": ["The plasma frequency is 6.24 eV in the ab plane and 6.02 along c, with a root mean square of 6.17.", "The resistivity times λ is 9.61 × 10⁻¹⁶ Ω m² in the ab plane and 8.54 along c, with a harmonic mean of 9.23.", "The mean plasma frequency is 5.83 eV for the majority spin and 2.01 eV for the minority spin, which add in squares. In these sums the two spins have 0.15 and 0.45 states per eV and atom, with root-mean-square velocities of 9.66 and 1.94 × 10⁵ m/s. With one relaxation time, the current's spin polarisation is 79%, in favour of the majority spin."]}, "run_times": {"this_property": ["r²SCAN single point with band energies (6 atoms, 12×12×12 k-mesh, bands at 96 k-points, spin-polarised): 39 s on 4 vCPUs (AMD EPYC).", "r²SCAN single point with band energies, 4 runs (6 atoms, 12×12×12 k-mesh, spin-polarised): from 18 s (bands at 243 k-points) to 31 s (bands at 576 k-points) on 16 vCPUs (AMD EPYC), summing to 99 s.", "BoltzTraP2, band interpolation and Boltzmann transport, 3 runs (6 atoms, 12 bands): from 25 s (96 irreducible k-points) to 38 s (576 irreducible k-points) on 4 vCPUs (AMD EPYC), summing to 88 s.", "Together these used 35 vCPU-minutes."]}}